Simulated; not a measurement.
{"formula": "Cs3U2O6(AsO4)", "space_group": "C2/c", "property": "electric field gradients and quadrupole couplings", "method": {"name": "r²SCAN", "program": "dft", "known_error": "In our tests on 74 crystals, 83 quadrupole couplings of various elements lay typically 10% from the measured ones, and within 25% four times in five, though small ones can be far off."}, "notes": ["The gradients are for atoms at rest. Vzz is the tensor's principal value of largest size. A coupling is the size of eQVzz/h, for the isotope's tabulated quadrupole moment Q (Stone, IAEA, INDC(NDS)-0833, 2021). A site's number counts its element's sites in the structure's order. The gradients are calculated with harder PAW data than usual, which can change the gradients at elements other than U by about a tenth.", "Spin–orbit coupling is left out, which can move the gradients at and beside U. In our tests it moved some heavy elements' by next to nothing, and Bi's in Bi₂Se₃ by over half.", "The remaining notes are on the crystal's structure and ground state.", "Where empty 5f levels set the gap, that in r²SCAN can be far narrower than a hybrid functional's, and we haven't tested it against measurement.", "With spin–orbit coupling a gap in r²SCAN is usually too narrow, so it needn't be nearer the real one than the gap without."], "caution": "Some of these results are doubtful; see the notes after them.", "values": {"sites": {"Cs1": {"Vzz_1e21_V_per_m2": 15.5, "asymmetry": 0.22, "isotope": "133Cs", "quadrupole_coupling_size_MHz": 1.29, "highest_NQR_line_MHz": 0.274}, "Cs2": {"Vzz_1e21_V_per_m2": 5.34, "asymmetry": 0.35, "isotope": "133Cs", "quadrupole_coupling_size_MHz": 0.443, "highest_NQR_line_MHz": 0.094}, "U1": {"Vzz_1e21_V_per_m2": 60.5, "asymmetry": 0.48, "Vzz_axis": "towards a neighbouring O"}, "U2": {"Vzz_1e21_V_per_m2": 65.6, "asymmetry": 0.75, "Vzz_axis": "towards a neighbouring O"}, "As": {"Vzz_1e21_V_per_m2": 1.9, "asymmetry": 0.45, "isotope": "75As", "quadrupole_coupling_size_MHz": 14.3, "highest_NQR_line_MHz": 7.38}, "O1": {"Vzz_1e21_V_per_m2": 12.5, "asymmetry": 0.11, "isotope": "17O", "quadrupole_coupling_size_MHz": 7.72, "highest_NQR_line_MHz": 2.31}, "O2": {"Vzz_1e21_V_per_m2": 1.62, "asymmetry": 0.81, "isotope": "17O", "quadrupole_coupling_size_MHz": 1.0, "highest_NQR_line_MHz": 0.273}, "O3": {"Vzz_1e21_V_per_m2": 12.1, "asymmetry": 0.21, "isotope": "17O", "quadrupole_coupling_size_MHz": 7.48, "highest_NQR_line_MHz": 2.23}, "O4": {"Vzz_1e21_V_per_m2": -3.63, "asymmetry": 0.08, "isotope": "17O", "quadrupole_coupling_size_MHz": 2.25, "highest_NQR_line_MHz": 0.674}, "O5": {"Vzz_1e21_V_per_m2": -1.6, "asymmetry": 0.75, "isotope": "17O", "quadrupole_coupling_size_MHz": 0.988, "highest_NQR_line_MHz": 0.272}}}, "structure": {"cell": {"a": 13.7, "b": 8.158, "c": 12.878, "beta": 113.93}, "sites": [["Cs", "4a", 0, 0, 0], ["Cs", "8f", 0.2023, 0.2186, 0.3168], ["U", "4b", 0, 0.5, 0], ["U", "4c", 0.25, 0.25, 0], ["As", "4e", 0, 0.7354, 0.25], ["O", "8f", 0.052, 0.3774, 0.6753], ["O", "8f", 0.0735, 0.3355, 0.4619], ["O", "8f", 0.0994, 0.145, 0.8407], ["O", "8f", 0.142, 0.3511, 0.0648], ["O", "8f", 0.2467, 0.056, 0.0725]], "relaxed_in": "r²SCAN", "starting_structure": "a guess, made by putting other elements into another crystal's structure, and relaxing or resizing it with learned potentials"}, "ground_state": {"method": "r²SCAN", "program": "dft", "energy_above_hull_meV_per_atom": 0, "magnetic_order": "none"}, "notes_on_the_results": {"notes": ["Where the asymmetry is near 1, Vzz's sign and axis say little."]}, "run_times": {"this_property": ["r²SCAN single point with electric field gradients (32 atoms, 75 k-points, 800 eV cutoff): 87 s on 16 vCPUs (Intel Xeon)."]}}